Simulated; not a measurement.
{"formula": "YOs2Si2", "space_group": "I4/mmm", "property": "relaxed structure and formation energy", "method": {"name": "r²SCAN", "program": "our DFT code", "known_error": "On alloys and other crystals with few anions or none in our tests, it missed measured formation enthalpies by 0.05 eV per atom and volumes by 1.5% on average. Its competing phases and elements may have used any of our builds. Put on one zero, their energies agreed within 0.13 meV per atom in nine of ten, but about one magnetic run in fifty ended in another state."}, "notes": ["A learned potential took the relaxation's first steps, and DFT finished it. No distortion of lower symmetry was looked for, except any that an order of spins or orbitals brings, so the crystal may be unstable against one.", "The values with spin–orbit coupling rest on a further run, with no atom moved. All the others leave it out. In our tests on six compounds, our DFT code and VASP differed by 0.01 eV per atom on average in the coupling's effect on the formation energy.", "The hull is built from a list of measured and predicted phases of these elements, in the same method. Most of those were relaxed by a learned potential and then loosely by DFT, which in a few left the potential's cell as it was.", "In our tests the cohesive energies of 22 transition metals missed by 0.4 eV per atom on average, and a compound carries its elements' errors in proportion.", "The states at the Fermi level are averaged over about 0.1 eV.", "The formation energy is relative to hcp Y (ferromagnetic in r²SCAN, unlike the real metal; the moments lower that metal by about 40 meV per Y atom), hcp Os and diamond Si.", "Our list of phases has no other structure of this formula, so none was compared."], "values": {"formation_energy_eV_per_atom": -0.785, "energy_above_hull_meV_per_atom": 0, "cohesive_energy_eV_per_atom": 6.72, "band_gap_eV": 0.0, "states_at_fermi_level_per_eV_per_atom": 0.52, "unenhanced_sommerfeld_coefficient_mJ_per_K2_per_mol_of_atoms": 1.22, "density_g_per_cm3": 10.46, "volume_Å3_per_atom": 16.68, "magnetic_order": "none", "formation_energy_with_spin_orbit_eV_per_atom": -0.77, "band_gap_with_spin_orbit_eV": 0.0, "states_at_fermi_level_with_spin_orbit_per_eV_per_atom": 0.53, "dimensions_of_bonding": 3, "is_polar": false, "nearest_neighbours_Å": {"Os–Si": 2.38, "Y–Os": 3.18}, "neighbours": {"Y": "8 Os at 3.18 Å and 8 Si at 3.20 Å [2 more Si at 3.56 Å]", "Os": "4 Si at 2.38 Å, 4 Os at 2.94 Å and 4 Y at 3.18 Å", "Si": "4 Os at 2.38 Å, 1 Si at 2.49 Å and 4 Y at 3.20 Å [1 more Y at 3.56 Å]"}, "lowest_mixture_of_other_formulas": [{"formula": "Y2Os3Si5", "space_group": "P4/mnc", "share_of_atoms": 0.48, "formation_energy_eV_per_atom": -0.781, "structure_is_by_analogy": true}, {"formula": "YOs4Si2", "space_group": "P4_2/mnm", "share_of_atoms": 0.392, "formation_energy_eV_per_atom": -0.518, "structure_is_by_analogy": true}, {"formula": "Y3Os2Si3", "space_group": "Cmcm", "share_of_atoms": 0.128, "formation_energy_eV_per_atom": -0.841, "structure_is_by_analogy": true}], "energy_above_that_mixture_meV_per_atom": -99}, "structure": {"cell": {"a": 4.164, "c": 9.621}, "sites": [["Y", "2a", 0, 0, 0], ["Os", "4d", 0, 0.5, 0.25], ["Si", "4e", 0, 0, 0.3704]], "relaxed_in": "r²SCAN", "before_relaxation": {"source": "a calculated one from the Materials Project", "space_group": "I4/mmm", "cell": {"a": 4.174, "c": 9.596}, "sites": [["Y", "2a", 0, 0, 0], ["Os", "4d", 0, 0.5, 0.25], ["Si", "4e", 0, 0, 0.37]]}}, "measured": ["Measured at an unlisted temperature: a = 4.135 Å and c = 9.691 Å (Hiebl et al., Solid State Communications 48, 211, 1983; COD 1538234). The relaxed volume is 0.7% larger. Only the cell is compared, since that entry's coordinates are uncertain."], "repeats": [{"of": "relaxation and ground state", "report": ["VASP relaxed YOs₂Si₂ again in r²SCAN, from our DFT code's structure but with its own starting spins, with VASP's own PAW files and energies of the elements. Our DFT code's values are in brackets.", "It has space group I4/mmm, with a = 4.164 Å (4.164 Å), c = 9.614 Å (9.621 Å), and no atom shifted by more than 0.001 Å within the cell.", "Formation energy: −0.784 eV per atom (−0.785).", "Volume: 16.67 Å³ per atom (16.68).", "Gap: 0.00 eV (0.00)."], "run_times": {"this_calculation": ["The learned potential PET-OMat, finite-difference Hessian to precondition DFT's relaxation (5 atoms): 8 s on 4 vCPUs (AMD EPYC)."]}}], "notes_on_the_results": {"notes": ["The relaxed crystal is itself among the listed phases, one from the Materials Project, and the Materials Project or the COD lists a sample in its space group.", "No lower state came from starting with parallel or opposed spins."]}, "run_times": {"relaxation_and_ground_state": ["Our DFT code, r²SCAN single point, 13 runs: from 3 s (5 atoms, 432 k-points, light settings) to 24 s (10 atoms, 216 k-points, spin-polarised, light settings) on 4 vCPUs, summing to 99 s.", "Our DFT code, r²SCAN relaxation (5 atoms, 512 k-points, 5 steps): 8 s on 4 vCPUs (Intel Xeon 6975P-C).", "Our DFT code, r²SCAN single point with band energies (5 atoms, 512 k-points, bands at 284 k-points): 8 s on 4 vCPUs (Intel Xeon 6975P-C).", "Our DFT code, r²SCAN single point with density of states (5 atoms, 243 k-points, 1,944-point k-mesh for the density of states): 8 s on 4 vCPUs (Intel Xeon Platinum 8375C).", "Our DFT code, r²SCAN+SOC single point with density of states (5 atoms, 243 k-points, 1,944-point k-mesh for the density of states): 20 s on 4 vCPUs (Intel Xeon 6975P-C).", "Together these used 9.5 vCPU-minutes."]}}